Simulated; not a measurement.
{"formula": "Rb3AgNp2O9", "space_group": "P-3m1", "property": "refractive index and optical absorption", "method": {"name": "r²SCAN by independent particles, moved to HSE06's gap, without excitons, local fields, phonons or spin–orbit coupling", "program": "dft", "known_error": "In our tests on 54 crystals with direct gaps over 1.2 eV, it missed the refractive index measured below the gap by 3% on average, while Abbe numbers were about a quarter too high, and absorption near the edge was often only half the measured."}, "notes": ["The onsets share the error of HSE06's gap. In our three tests on gaps that end in an empty f level, HSE06 without spin–orbit coupling lay 0 to 1.1 eV above the measured optical gap.", "The remaining notes are on the crystal's structure and ground state.", "The ground state's two gaps alone don't show whether spin–orbit coupling has inverted the bands.", "Where empty 5f levels set the gap, that in r²SCAN can be far narrower than a hybrid functional's, and we haven't tested it against measurement.", "With spin–orbit coupling a gap in r²SCAN is usually too narrow, unless the bands are inverted, so it needn't be nearer the real one than the gap without."], "caution": "Some of these results are doubtful; see the notes after them.", "values": {"refractive_index_at_long_wavelengths": 2.24, "electronic_permittivity": 5.02, "refractive_index_at_589_nm": 2.4, "refractive_index_at_589_nm_by_polarisation": {"across c": 2.37, "along c": 2.45}, "birefringence_at_long_wavelengths": 0.039, "birefringence_at_589_nm": 0.075, "abbe_number": null, "onset_of_direct_absorption_at_1_per_μm_eV": 2.72, "onset_above_band_gap_eV": 0.55, "onset_of_direct_absorption_at_10_per_μm_eV": 2.98, "direct_absorption_at_589_nm_per_μm": 0, "efficiency_of_an_ideal_solar_cell_0.5_μm_thick_by_direct_absorption_percent": 8.2}, "structure": {"cell": {"a": 6.1, "c": 7.552}, "sites": [["Rb", "1a", 0, 0, 0], ["Rb", "2d", "1/3", "2/3", 0.3511], ["Ag", "1b", 0, 0, 0.5], ["Np", "2d", "1/3", "2/3", 0.84], ["O", "3e", 0.5, 0, 0], ["O", "6i", 0.183, 0.817, 0.6941]], "relaxed_in": "r²SCAN", "starting_structure": "a calculated one from the Alexandria database"}, "ground_state": {"method": "r²SCAN", "program": "dft", "energy_above_hull_meV_per_atom": 77, "magnetic_order": "none"}, "notes_on_the_results": {"notes": ["Every transition is moved up by 1.62 eV, which makes the least direct gap 2.17 eV, as in HSE06. That is also its band gap.", "The transition across r²SCAN's least direct gap, at A, is forbidden or nearly so: its Kane energy 2|p|²/m is under 0.01 eV. The first transition at that point whose mean Kane energy is 1 eV or more lies 1.64 eV higher.", "Direct absorption that is under 1 per μm, but can still matter in a thick piece, begins at the least direct gap of 2.17 eV.", "Some polarisation reaches 1 per μm at 2.30 eV, but from 2.35 to 2.68 eV none does, and only at 2.90 eV do they all. By axis, it is first reached at 2.90 eV across c and 2.30 eV along c. In between, the strongest absorption falls back to 0.00 per μm, at 2.57 eV.", "Up to 9 eV, the mean ε₂, smoothed by 0.1 eV, has 5 peaks, of which the lowest in energy and the most prominent are 2.0 at 3.1 eV, 8.6 at 4.1 eV, 6.1 at 5.1 eV and 4.5 at 8.7 eV.", "The mean index rises by 0.1619 from 656 to 486 nm, for an Abbe number of 8.7, which doesn't count, since the crystal absorbs at or near those wavelengths.", "Sunlight (AM1.5G) offers 11.1 mA/cm² above the band gap of 2.17 eV, of which a film 500 nm thick on a mirror, with no reflection at its front, absorbs 4.8. With only the radiative loss of a perfect absorber with that gap, a film's efficiency would be 8.2%. That is as uncertain as the absorption near the edge.", "The shift exceeds the gap that it corrects, so the strength of the absorption near the edge is uncertain. With an empty 5f shell, the real absorption can begin far under HSE06's gap. UO₃'s begins about 1 eV under it (Wei et al., Chem. Sci. 16, 6744, 2025), and uranyl salts absorb from 2.5 eV (Skrodzki et al., Sci. Rep. 8, 11629, 2018), though our HSE06 gives UO₂F₂ a gap of 5.0 eV. If p, d or f levels of Np form a band edge, spin–orbit coupling mixes them, which can brighten a weak or forbidden transition, though not one that parity forbids, and can shrink the spread between polarisations. r²SCAN misplaces the f levels of Np, so the transitions from or to them are unreliable.", "Spin–orbit coupling, which is left out, narrows the least direct gap by 0.48 eV, and may move the onsets by as much. The absorption at 589 nm could then be much stronger. A solar cell's efficiency could be far from this one.", "A weaker band lies below the main absorption, and the onset at 1 per μm may be either's."]}, "run_times": {"this_property": ["HSE06 single point with band energies (15 atoms, 100 k-points, bands at 5 k-points): 3.7 min on 16 vCPUs (Intel Xeon).", "r²SCAN single point with independent-particle optics, 2 runs (15 atoms, 144 k-points): 49 s (1 k-point for the optics, 45 empty bands) and 19 min (74 empty bands, k·p interpolation between the k-points) on 4 vCPUs (Intel Xeon).", "Together these used 2.3 vCPU-hours."]}}